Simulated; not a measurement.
{"formula": "Y2Mg3Au9", "space_group": "C222", "property": "electric field gradients and quadrupole couplings", "method": {"name": "r²SCAN", "program": "dft", "known_error": "These runs use's own PAW data, which differ from the ground state's."}, "notes": ["The gradients are for atoms at rest. Vzz is the tensor's principal value of largest size. A coupling is the size of eQVzz/h, for the isotope's tabulated quadrupole moment Q (Stone, IAEA, INDC(NDS)-0833, 2021). A site's number counts its element's sites in the structure's order.", "Spin–orbit coupling is left out, which can move the gradients at and beside Au. In our tests it moved some heavy elements' by next to nothing, and Bi's in Bi₂Se₃ by over half."], "caution": "Some of these results are doubtful; see the notes after them.", "structure": {"cell": {"a": 5.432, "b": 9.922, "c": 9.939}, "sites": [["Y", "4k", 0.25, 0.25, 0.7448], ["Mg", "2a", 0, 0, 0], ["Mg", "2b", 0, 0.5, 0], ["Mg", "2c", 0.5, 0, 0.5], ["Au", "2d", 0, 0, 0.5], ["Au", "4k", 0.25, 0.25, 0.0448], ["Au", "4k", 0.25, 0.25, 0.4437], ["Au", "8l", 0.2486, 0.4499, 0.244]], "relaxed_in": "r²SCAN", "starting_structure": "a guess, made by putting other elements into a known structure and scaling its cell"}, "values": {"sites": {"Y": {"Vzz_1e21_V_per_m2": 2.4, "asymmetry": 0.04}, "Mg1": {"Vzz_1e21_V_per_m2": -0.33, "asymmetry": 0.27, "isotope": "25Mg", "quadrupole_coupling_size_MHz": 1.6, "highest_NQR_line_MHz": 0.474}, "Mg2": {"Vzz_1e21_V_per_m2": -0.33, "asymmetry": 0.77, "isotope": "25Mg", "quadrupole_coupling_size_MHz": 1.58, "highest_NQR_line_MHz": 0.433}, "Mg3": {"Vzz_1e21_V_per_m2": -0.92, "asymmetry": 0.28, "isotope": "25Mg", "quadrupole_coupling_size_MHz": 4.41, "highest_NQR_line_MHz": 1.3}, "Au1": {"Vzz_1e21_V_per_m2": 6.94, "asymmetry": 0.87, "Vzz_axis": "along a (towards a neighbouring Mg)", "isotope": "197Au", "quadrupole_coupling_size_MHz": 91.8, "highest_NQR_line_MHz": 51.4}, "Au2": {"Vzz_1e21_V_per_m2": -10.7, "asymmetry": 0.74, "Vzz_axis": "along a", "isotope": "197Au", "quadrupole_coupling_size_MHz": 141, "highest_NQR_line_MHz": 76.7}, "Au3": {"Vzz_1e21_V_per_m2": 11.2, "asymmetry": 0.99, "isotope": "197Au", "quadrupole_coupling_size_MHz": 149, "highest_NQR_line_MHz": 85.5}, "Au4": {"Vzz_1e21_V_per_m2": 11.0, "asymmetry": 0.48, "Vzz_axis": "along b (towards a neighbouring Y)", "isotope": "197Au", "quadrupole_coupling_size_MHz": 145, "highest_NQR_line_MHz": 75.2}}}, "ground_state": {"method": "r²SCAN", "program": "dft", "energy_above_hull_meV_per_atom": 20, "magnetic_order": "none"}, "notes_on_the_results": {"notes": ["By Löwdin's projections in the DFT code, Au2's d orbitals hold 9.74 electrons, and dxy + dx²−y² − (dxz + dyz)/2 − dz² is 0.00, with z along the axis of Vzz; Au3's d orbitals hold 9.72 electrons, and dxy + dx²−y² − (dxz + dyz)/2 − dz² is +0.02, with z along the axis of Vzz; Au4's d orbitals hold 9.73 electrons, and dxy + dx²−y² − (dxz + dyz)/2 − dz² is +0.02, with z along the axis of Vzz. These counts move charge from anions to cations, so they compare only between sites with like neighbours, and to about 0.03 electron. A positive imbalance makes Vzz more positive, but uneven p orbitals, which aren't counted, often outweigh it.", "The gradient at Au1, Au2, Au3 and Au4 is less sure than the known error says. Those of linear gold(I) were 11 to 38% too small, and those of square-planar gold(III) up to 1.9 mm/s off, most of all where the measured one is near zero.", "At Y, Mg1, Mg2 and Mg3, a coarser mesh of k-points may change the gradient by up to a quarter, or by 0.04 × 10²¹ V/m² where it is small.", "Where the asymmetry is near 1, Vzz's sign and axis say little."]}, "run_times": {"this_property": ["r²SCAN single point with electric field gradients (14 atoms, 800 k-points): 3.7 min on 4 vCPUs (Intel Xeon).", "r²SCAN single point with electric field gradients on a coarser k-mesh as a check (14 atoms, 320 k-points): 2.5 min on 4 vCPUs (Intel Xeon).", "r²SCAN single point (14 atoms, 320 k-points): 38 s on 16 vCPUs (Intel Xeon).", "Together these used 35 vCPU-minutes."]}}